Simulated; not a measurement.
{"formula": "K2CaZn2O4", "space_group": "C2/m", "property": "orbital make-up of the electronic states", "method": {"name": "r²SCAN, with Löwdin's projections of the states", "program": "our DFT code", "known_error": "In our tests on 61 crystals, our DFT code and VASP agreed within 0.05 eV on a centre and 1 point on a share nine times in ten, but another choice of orbitals often changes a share by 10 to 60% of itself, and typically moves a centre by 0.1 eV, or by 0.3 for an early metal's d and 0.7 for a metal's p."}, "notes": ["Our DFT code projects the states on free atoms' orbitals, made orthogonal by Löwdin's method, and our own script averages over energy, so counts and shares are approximate.", "A shell's centre is the mean energy of the middle 80% of its filled states, over all its element's atoms, and its marks are the means around their 10% and 90% points. Its count includes its share of the bonds, so a formally empty shell has one too.", "What a shell has below the lowest energy that is counted, as in the 2s bands of N, O and F, is left out, so its count can be short.", "In our tests against measurement (in arXiv:1505.05245 and arXiv:2007.11150), r²SCAN put the d states of Zn and Cd 1.6 to 3.2 eV too high.", "Energies are from the valence-band top, and states are counted down to −12 eV, or −17 for K 3p and Zn 3d. A shell may have gaps between its marks, so its centre is a mean and needn't be a level. Weight in a distant band can pull a mark far out, and the centre too.", "The shares of the highest filled and the lowest empty state are means over any states that are degenerate with them. Those within 0.3 eV can differ, since a flatter band nearby can outweigh that state.", "The empty d shell of Ca is projected on for the shares, and not for the counts.", "The d shell of Ca is wide enough to take in part of the neighbours' states, so its weight in the filled states can be too high.", "The remaining notes are on the crystal's structure and ground state.", "The gap of an oxide of Zn, Cd, In or tetravalent Sn in r²SCAN is often half the real one."], "caution": "Some of these results are doubtful; see the notes after them.", "structure": {"cell": {"a": 13.278, "b": 3.435, "c": 6.432, "beta": 109.99}, "sites": [["K", "4i", 0.1219, 0, 0.5283], ["Ca", "2a", 0, 0, 0], ["Zn", "4i", 0.3293, 0, 0.0247], ["O", "4i", 0.2061, 0, 0.1505], ["O", "4i", 0.4732, 0, 0.2208]], "relaxed_in": "r²SCAN", "starting_structure": "a calculated one from the Alexandria database"}, "values": {"filled_shells": {"K 3p": {"electrons_per_atom": 6.0, "centre_eV": -12.94, "lower_mark_eV": -13.2, "upper_mark_eV": -12.7}, "Zn 3d": {"electrons_per_atom": 9.9, "centre_eV": -5.11, "lower_mark_eV": -5.8, "upper_mark_eV": -3.0}, "O 2p": {"electrons_per_atom": 5.4, "centre_eV": -1.7, "lower_mark_eV": -4.7, "upper_mark_eV": -0.4}}, "shares_within_0.3_eV_of_the_valence_band_top_percent": {"O 2p": 90, "Zn 3d": 6, "Ca 3d": 1, "the rest": 3}, "shares_within_0.3_eV_of_the_conduction_band_bottom_percent": {"O 2p": 11, "Ca 3d": 4, "the rest": 85}, "shares_of_the_highest_filled_state_percent": {"O 2p": 92, "Zn 3d": 6, "the rest": 3}, "shares_of_the_lowest_empty_state_percent": {"O 2p": 7, "Ca 3d": 4, "the rest": 89}}, "ground_state": {"method": "r²SCAN", "program": "our DFT code", "energy_above_hull_meV_per_atom": 49, "magnetic_order": "none"}, "notes_on_the_results": {"notes": ["The highest energy at which K 3p holds most of the states is −12.60 eV, and the next band begins 6.70 eV above that.", "The rest of the states lies in shells that aren't named, such as most elements' outer s, or in no orbital, as between the atoms. At the conduction-band bottom it is so large that the named shells are a poor description. Most metals' empty p shells aren't projected on, so their neighbours' counts and shares take in part of that weight."]}, "run_times": {"this_property": ["Our DFT code, r²SCAN single point with density of states, 2 runs (9 atoms, 256 k-points, 2,601-point k-mesh for the density of states): 27 to 30 s each on 16 vCPUs (Intel Xeon).", "Of these, the runs added for the analysis of the shells (methods run: r²SCAN) used 7.2 vCPU-minutes.", "Of these, the runs added for the analysis of the band edges (methods run: r²SCAN) used 8.0 vCPU-minutes.", "A calculation may also rest on runs that weren't added for it."]}}